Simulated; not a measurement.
{"formula": "MgMn2C", "space_group": "P6_3/mmc", "property": "orbital make-up of the electronic states", "method": {"name": "r²SCAN, with Löwdin's projections of the states", "program": "our DFT code", "known_error": "In our tests on 61 crystals, our DFT code and VASP agreed within 0.05 eV on a centre and 1 point on a share nine times in ten, but another choice of orbitals often changes a share by 10 to 60% of itself, and typically moves a centre by 0.1 eV, or by 0.3 for an early metal's d and 0.7 for a metal's p."}, "notes": ["Our DFT code projects the states on free atoms' orbitals, made orthogonal by Löwdin's method, and our own script averages over energy, so counts and shares are approximate.", "A shell's centre is the mean energy of the middle 80% of its filled states, over all its element's atoms, and its marks are the means around their 10% and 90% points. Its count includes its share of the bonds, so a formally empty shell has one too.", "Energies are from the Fermi level, and states are counted down to −12 eV, or −17 for C 2p. A shell may have gaps between its marks, so its centre is a mean and needn't be a level. Weight in a distant band can pull a mark far out, and the centre too.", "Densities of states are of both spins, and are converged to about 5%, except beside narrow peaks and in dips. Those at the Fermi level are averaged over about 0.1 eV, so beside a steep edge they take in its tail.", "The rest of the states lies in shells that aren't named, such as most elements' outer s, or in no orbital, as between the atoms. Most metals' empty p shells aren't projected on, so their neighbours' counts and shares take in part of that weight.", "The remaining notes are on the crystal's structure and ground state.", "r²SCAN can give a metal moments that are too large, or that the real one lacks, and can choose the wrong order."], "structure": {"cell": {"a": 2.945, "c": 13.666}, "sites": [["Mg", "2c", "1/3", "2/3", 0.25], ["Mn", "4f", "1/3", "2/3", 0.5763], ["C", "2a", 0, 0, 0]], "relaxed_in": "r²SCAN", "starting_structure": "a calculated one from the Alexandria database"}, "values": {"filled_shells": {"Mn 3d": {"electrons_per_atom": 5.7, "centre_eV": -2.72, "lower_mark_eV": -5.4, "upper_mark_eV": -0.9}, "C 2p": {"electrons_per_atom": 3.5, "centre_eV": -5.11, "lower_mark_eV": -6.8, "upper_mark_eV": -2.8}}, "states_at_the_fermi_level_per_eV_per_atom": 0.42, "mean_states_per_eV_per_atom_in_ranges_from_the_fermi_level": {"−1.5 to 0 eV": 0.55, "−0.3 to 0 eV": 0.61, "0 to 0.3 eV": 0.29, "0 to 1.5 eV": 0.55}, "shares_at_the_fermi_level_percent": {"Mn 3d": 66, "C 2p": 4, "the rest": 30}, "states_at_the_fermi_level_per_eV_per_atom_of_its_element": {"Mn 3d": 0.56, "C 2p": 0.069}}, "ground_state": {"method": "r²SCAN", "program": "our DFT code", "energy_above_hull_meV_per_atom": 56, "magnetic_order": "antiferromagnetic"}, "notes_on_the_results": {"notes": ["Within 1.5 eV of the Fermi level the density of states, per eV and atom and averaged over about 0.1 eV, is highest (0.94) at the lower end of that range. Within 1.5 eV of the Fermi level it is lowest (0.25) at −0.50 eV."]}, "run_times": {"this_property": ["Our DFT code, r²SCAN single point with density of states (8 atoms, 588 k-points, 3,380-point k-mesh for the density of states, spin-polarised): 26 s on 16 vCPUs (AMD EPYC)."]}}